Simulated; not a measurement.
{"formula": "Ca6SiBi2", "space_group": "P-62m", "property": "Bader charges", "method": {"name": "r²SCAN+rVV10, with Bader's analysis of the density", "program": "our DFT code", "known_error": "In our tests on over 100 crystals, our DFT code's and VASP's mean charges of an element differed by 0.01 e in the median, and by about 0.3 e at most, in perchlorates, where our DFT code's match a calculation with all the electrons."}, "notes": ["A Bader charge is not an oxidation state: in a salt it's usually smaller, and in an alloy it also counts how the atoms share the space.", "Our own script averages the atoms' charges, and gives any maximum of the density on a bond between two like atoms of a non-metal or metalloid to those atoms.", "Electrons between the atoms, as in an electride, count as an atom's unless the density has a maximum there.", "The values leave out spin–orbit coupling."], "caution": "The crystal's structure or ground state is in some doubt; see the notes after the results.", "values": {"mean_charges_e": {"Ca": 1.25, "Si": -2.91, "Bi": -2.31}, "mean_basin_volumes_Å3": {"Ca": 17.5, "Si": 54.4, "Bi": 58.6}}, "structure": {"cell": {"a": 8.328, "c": 4.605}, "sites": [["Ca", "3f", 0.3975, 0, 0], ["Ca", "3g", 0.7531, 0, 0.5], ["Si", "1a", 0, 0, 0], ["Bi", "2d", "1/3", "2/3", 0.5]], "relaxed_in": "r²SCAN+rVV10", "starting_structure": "a calculated one from the Alexandria database"}, "ground_state": {"method": "r²SCAN+rVV10", "program": "our DFT code", "energy_above_hull_meV_per_atom": 57, "magnetic_order": "ferromagnetic", "kind_of_order_is_decided_in_this_method": false}, "notes_on_the_results": {"notes": ["The remaining notes are on the crystal's structure and ground state.", "DFT often gives a metal weak moments that the real one lacks, so this one's may not be real."]}, "run_times": {"this_property": ["Our DFT code, r²SCAN+rVV10 single point with Bader charges (9 atoms, 396 k-points, spin-polarised): 39 s on 16 vCPUs (AMD EPYC)."]}}